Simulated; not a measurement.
{"formula": "Hg2Cd3SeS4", "space_group": "I-4m2", "property": "second-order optical susceptibility", "method": {"name": "r²SCAN perturbation theory to third order, for the electrons at low frequency with the ions held, on the structure from r²SCAN+rVV10", "program": "The DFT code, with our own scripts for the figures over directions", "known_error": "The error of these figures isn't known, since our tests against measurement counted no such run."}, "notes": ["The response has local fields but no excitons, and keeps r²SCAN's own gap, which is about 0.5 eV on its k-mesh, though a mesh can miss the band edges.", "The values leave out spin–orbit coupling."], "caution": "Some of these results are doubtful; see the notes after them.", "values": {"powder_d_pm_per_V": null, "largest_d_with_pump_and_harmonic_polarised_alike_pm_per_V": null}, "structure": {"cell": {"a": 4.186, "c": 29.56}, "sites": [["Hg", "4e", 0, 0, 0.1953], ["Cd", "2a", 0, 0, 0], ["Cd", "4e", 0, 0, 0.4029], ["Se", "2c", 0, 0.5, 0.25], ["S", "4f", 0, 0.5, 0.0486], ["S", "4f", 0, 0.5, 0.6455]], "relaxed_in": "r²SCAN+rVV10", "starting_structure": "a calculated one, made by putting other elements into a structure from the Materials Project or the Crystallography Open Database and relaxing it with the learned potential PET-OMat"}, "ground_state": {"method": "r²SCAN+rVV10", "program": "dft", "energy_above_hull_meV_per_atom": 20, "magnetic_order": "none"}, "notes_on_the_results": {"notes": ["This run failed a check, so its figures are only in these notes, as calculated, and aren't given as values. In r²SCAN+rVV10 the least direct gap is only 0.49 eV, under our limit of 0.7 eV, below which a response of third order depends strongly on the gap, and may not be converged.", "d = χ⁽²⁾/2 in pm/V, with x, y and z along a, b and c: d₃₁ = −53.3, and symmetry gives the rest.", "Kurtz and Perry's root mean square over orientations, as for a powder, is 45.0 pm/V. With the pump and its harmonic polarised alike, d reaches 61.5 pm/V, at θ = 55° from z and φ = 0° from x.", "The electrons' refractive index at low frequency is 2.791 for light polarised across c and 2.654 along it. Miller's ratio, the powder's d over the cube of the mean susceptibility of 6.54, is 0.161 pm/V. The run bounds its own numerical error at 0.13 pm/V in an entry of d.", "The remaining notes are on the crystal's structure and ground state.", "In r²SCAN+rVV10, a gap as narrow as this crystal's is often half the real one, or less."]}, "run_times": {"this_property": ["r²SCAN DFPT Raman tensors and χ⁽²⁾ with their ground state (10 atoms, 49 k-points, 968-point k-mesh for the density and further k-points of its own for the field's response): 10 min on 16 vCPUs (AMD EPYC)."]}}